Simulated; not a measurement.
{"formula": "ScMgGa2", "space_group": "P4/mmm", "property": "orbital make-up of the electronic states", "method": {"name": "r²SCAN, with Löwdin's projections of the states", "program": "our DFT code", "known_error": "In our tests on 61 crystals, our DFT code and VASP agreed within 0.05 eV on a centre and 1 point on a share nine times in ten, but another choice of orbitals often changes a share by 10 to 60% of itself, and typically moves a centre by 0.1 eV, or by 0.3 for an early metal's d and 0.7 for a metal's p."}, "notes": ["Our DFT code projects the states on free atoms' orbitals, made orthogonal by Löwdin's method, and our own script averages over energy, so counts and shares are approximate.", "A shell's centre is the mean energy of the middle 80% of its filled states, over all its element's atoms, and its marks are the means around their 10% and 90% points. Its count includes its share of the bonds, so a formally empty shell has one too.", "Energies are from the Fermi level, and states are counted down to −17 eV. A shell may have gaps between its marks, so its centre is a mean and needn't be a level. Weight in a distant band can pull a mark far out, and the centre too.", "Densities of states are of both spins, and are converged to about 5%, except beside narrow peaks and in dips. Those at the Fermi level are averaged over about 0.1 eV, so beside a steep edge they take in its tail.", "The rest of the states lies in shells that aren't named, such as most elements' outer s, or in no orbital, as between the atoms. Most metals' empty p shells aren't projected on, so their neighbours' counts and shares take in part of that weight.", "The d shell of Sc is wide enough to take in part of the neighbours' states, so its weight in the filled states and at the Fermi level can be too high."], "structure": {"cell": {"a": 4.221, "c": 4.028}, "sites": [["Sc", "1a", 0, 0, 0], ["Mg", "1c", 0.5, 0.5, 0], ["Ga", "2e", 0, 0.5, 0.5]], "relaxed_in": "r²SCAN", "starting_structure": "a calculated one from the Alexandria database"}, "values": {"filled_shells": {"Sc 3d": {"electrons_per_atom": 2.1, "centre_eV": -1.75, "lower_mark_eV": -5.4, "upper_mark_eV": -0.4}, "Ga 4s": {"electrons_per_atom": 1.3, "centre_eV": -6.38, "lower_mark_eV": -8.9, "upper_mark_eV": -2.7}, "Ga 4p": {"electrons_per_atom": 2.6, "centre_eV": -2.81, "lower_mark_eV": -7.0, "upper_mark_eV": -0.8}}, "states_at_the_fermi_level_per_eV_per_atom": 0.27, "mean_states_per_eV_per_atom_in_ranges_from_the_fermi_level": {"−1.5 to 0 eV": 0.46, "−0.3 to 0 eV": 0.28, "0 to 0.3 eV": 0.28, "0 to 1.5 eV": 0.39}, "shares_at_the_fermi_level_percent": {"Sc 3d": 50, "Ga 4p": 35, "Ga 4s": 5, "the rest": 10}, "states_at_the_fermi_level_per_eV_per_atom_of_its_element": {"Sc 3d": 0.54, "Ga 4s": 0.028, "Ga 4p": 0.19}}, "ground_state": {"method": "r²SCAN", "program": "our DFT code", "energy_above_hull_meV_per_atom": 0, "magnetic_order": "none"}, "notes_on_the_results": {"notes": ["Within 1.5 eV of the Fermi level the density of states, per eV and atom and averaged over about 0.1 eV, is highest (0.69) at the upper end of that range. Within 1.5 eV of the Fermi level it is lowest (0.27) at −0.05 eV."]}, "run_times": {"this_property": ["Our DFT code, r²SCAN single point with density of states (4 atoms, 9×9×9 k-mesh, 16×16×16 k-mesh for the density of states): 18 s on 4 vCPUs (AMD EPYC)."]}}